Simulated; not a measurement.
{"formula": "Li4Mn3Sb(PO4)4", "space_group": "P1", "property": "electric field gradients and quadrupole couplings", "method": {"name": "r²SCAN+U (U = 1.7 eV on Mn)", "program": "dft", "known_error": "In our tests on 74 crystals, none a known magnet or with a U, 83 quadrupole couplings lay typically 10% from the measured ones, but small ones can be far off, and in four salts with nearly degenerate d orbitals Fe's Mössbauer splittings were mostly 1.6 to 3 times too large."}, "notes": ["The gradients are for atoms at rest. Vzz is the tensor's principal value of largest size. A coupling is the size of eQVzz/h, for the isotope's tabulated quadrupole moment Q (Stone, IAEA, INDC(NDS)-0833, 2021). A site's number counts its element's sites in the structure's order.", "Spin–orbit coupling is left out, which can move the gradients at and beside Sb. In our tests it moved some heavy elements' by next to nothing, and Bi's in Bi₂Se₃ by over half.", "The gradients are those of the magnetic state, whose order, uneven filling of the orbitals or slight distortion can give a site a gradient or an asymmetry that the structure's symmetry forbids. Where it makes a site's atoms differ, the largest is given. An NQR line leaves out the hyperfine field of that order, which would split it.", "The remaining notes are on the crystal's structure and ground state.", "In our tests on oxides of divalent Mn or Ni, the gap in r²SCAN with a U was mostly too narrow, by up to 1.8 eV.", "r²SCAN+U can choose the wrong magnetic order, or give one to a crystal that really has none."], "caution": "Some of these results are doubtful; see the notes after them.", "structure": {"cell": {"a": 4.801, "b": 6.106, "c": 11.2, "alpha": 97.69, "beta": 97.7, "gamma": 90.26}, "sites": [["Li", "1a", 0, 0, 0], ["Li", "1a", 0.0168, 0.5265, 0.0198], ["Li", "1a", 0.6262, 0.6225, 0.4966], ["Li", "1a", 0.6908, 0.1115, 0.4679], ["Mn", "1a", 0.1265, 0.3301, 0.276], ["Mn", "1a", 0.1875, 0.9349, 0.6798], ["Mn", "1a", 0.6058, 0.8139, 0.2139], ["Sb", "1a", 0.5836, 0.3199, 0.7787], ["P", "1a", 0.0657, 0.413, 0.5718], ["P", "1a", 0.2269, 0.8632, 0.3942], ["P", "1a", 0.4072, 0.7474, 0.9285], ["P", "1a", 0.634, 0.2878, 0.099], ["O", "1a", 0.2558, 0.9241, 0.8597], ["O", "1a", 0.2944, 0.5133, 0.8593], ["O", "1a", 0.2972, 0.7709, 0.0531], ["O", "1a", 0.3188, 0.2909, 0.1016], ["O", "1a", 0.3367, 0.6442, 0.3315], ["O", "1a", 0.3463, 0.0474, 0.3305], ["O", "1a", 0.3855, 0.8949, 0.5258], ["O", "1a", 0.3904, 0.4189, 0.5873], ["O", "1a", 0.7242, 0.7544, 0.9404], ["O", "1a", 0.726, 0.2557, 0.9697], ["O", "1a", 0.7833, 0.1034, 0.1645], ["O", "1a", 0.788, 0.5051, 0.1645], ["O", "1a", 0.9088, 0.8669, 0.3883], ["O", "1a", 0.9262, 0.3723, 0.4379], ["O", "1a", 0.9547, 0.6333, 0.6279], ["O", "1a", 0.9641, 0.211, 0.6282]], "relaxed_in": "r²SCAN+U (U = 1.7 eV on Mn)", "starting_structure": "a calculated one from the Alexandria database"}, "values": {"sites": {"Li1": {"Vzz_1e21_V_per_m2": 0.079, "asymmetry": 0.69, "isotope": "7Li", "quadrupole_coupling_size_MHz": 0.076, "highest_NQR_line_MHz": 0.041}, "Li2": {"Vzz_1e21_V_per_m2": 0.106, "asymmetry": 0.58, "isotope": "7Li", "quadrupole_coupling_size_MHz": 0.103, "highest_NQR_line_MHz": 0.054}, "Li3": {"Vzz_1e21_V_per_m2": 0.078, "asymmetry": 0.42, "isotope": "7Li", "quadrupole_coupling_size_MHz": 0.075, "highest_NQR_line_MHz": 0.039}, "Li4": {"Vzz_1e21_V_per_m2": 0.045, "asymmetry": 0.6, "isotope": "7Li", "quadrupole_coupling_size_MHz": 0.043, "highest_NQR_line_MHz": 0.023}, "Mn1": {"Vzz_1e21_V_per_m2": 3.0, "asymmetry": 0.46, "isotope": "55Mn", "quadrupole_coupling_size_MHz": 24.0, "highest_NQR_line_MHz": 6.92}, "Mn2": {"Vzz_1e21_V_per_m2": 6.89, "asymmetry": 0.86, "isotope": "55Mn", "quadrupole_coupling_size_MHz": 55.0, "highest_NQR_line_MHz": 14.9}, "Mn3": {"Vzz_1e21_V_per_m2": 3.37, "asymmetry": 0.69, "isotope": "55Mn", "quadrupole_coupling_size_MHz": 26.9, "highest_NQR_line_MHz": 7.49}, "Sb": {"Vzz_1e21_V_per_m2": -57.9, "asymmetry": 0.51, "Vzz_axis": "at 87° to its shortest bond (to O)", "isotope": "121Sb", "quadrupole_coupling_size_MHz": 761, "highest_NQR_line_MHz": 218}, "P1": {"Vzz_1e21_V_per_m2": 1.66, "asymmetry": 0.27}, "P2": {"Vzz_1e21_V_per_m2": -1.75, "asymmetry": 0.1}, "P3": {"Vzz_1e21_V_per_m2": -2.94, "asymmetry": 0.98}, "P4": {"Vzz_1e21_V_per_m2": -2.24, "asymmetry": 0.35}, "O1": {"Vzz_1e21_V_per_m2": 9.04, "asymmetry": 0.52, "isotope": "17O", "quadrupole_coupling_size_MHz": 5.6, "highest_NQR_line_MHz": 1.6}, "O2": {"Vzz_1e21_V_per_m2": 9.85, "asymmetry": 0.79, "isotope": "17O", "quadrupole_coupling_size_MHz": 6.09, "highest_NQR_line_MHz": 1.67}, "O3": {"Vzz_1e21_V_per_m2": 8.45, "asymmetry": 0.26, "isotope": "17O", "quadrupole_coupling_size_MHz": 5.23, "highest_NQR_line_MHz": 1.55}, "O4": {"Vzz_1e21_V_per_m2": 8.63, "asymmetry": 0.27, "isotope": "17O", "quadrupole_coupling_size_MHz": 5.34, "highest_NQR_line_MHz": 1.58}, "O5": {"Vzz_1e21_V_per_m2": 8.19, "asymmetry": 0.29, "isotope": "17O", "quadrupole_coupling_size_MHz": 5.07, "highest_NQR_line_MHz": 1.5}, "O6": {"Vzz_1e21_V_per_m2": 8.04, "asymmetry": 0.33, "isotope": "17O", "quadrupole_coupling_size_MHz": 4.98, "highest_NQR_line_MHz": 1.46}, "O7": {"Vzz_1e21_V_per_m2": 8.65, "asymmetry": 0.37, "isotope": "17O", "quadrupole_coupling_size_MHz": 5.35, "highest_NQR_line_MHz": 1.56}, "O8": {"Vzz_1e21_V_per_m2": 7.79, "asymmetry": 0.88, "isotope": "17O", "quadrupole_coupling_size_MHz": 4.82, "highest_NQR_line_MHz": 1.3}, "O9": {"Vzz_1e21_V_per_m2": 8.01, "asymmetry": 0.06, "isotope": "17O", "quadrupole_coupling_size_MHz": 4.96, "highest_NQR_line_MHz": 1.49}, "O10": {"Vzz_1e21_V_per_m2": 10.0, "asymmetry": 0.24, "isotope": "17O", "quadrupole_coupling_size_MHz": 6.2, "highest_NQR_line_MHz": 1.84}, "O11": {"Vzz_1e21_V_per_m2": 8.2, "asymmetry": 0.38, "isotope": "17O", "quadrupole_coupling_size_MHz": 5.08, "highest_NQR_line_MHz": 1.48}, "O12": {"Vzz_1e21_V_per_m2": 8.16, "asymmetry": 0.39, "isotope": "17O", "quadrupole_coupling_size_MHz": 5.05, "highest_NQR_line_MHz": 1.47}, "O13": {"Vzz_1e21_V_per_m2": 8.62, "asymmetry": 0.32, "isotope": "17O", "quadrupole_coupling_size_MHz": 5.34, "highest_NQR_line_MHz": 1.57}, "O14": {"Vzz_1e21_V_per_m2": 8.31, "asymmetry": 0.53, "isotope": "17O", "quadrupole_coupling_size_MHz": 5.14, "highest_NQR_line_MHz": 1.47}, "O15": {"Vzz_1e21_V_per_m2": 9.22, "asymmetry": 0.27, "isotope": "17O", "quadrupole_coupling_size_MHz": 5.71, "highest_NQR_line_MHz": 1.69}, "O16": {"Vzz_1e21_V_per_m2": 9.09, "asymmetry": 0.24, "isotope": "17O", "quadrupole_coupling_size_MHz": 5.63, "highest_NQR_line_MHz": 1.67}}}, "ground_state": {"method": "r²SCAN+U", "program": "dft", "energy_above_hull_meV_per_atom": 74, "magnetic_order": "ferrimagnetic"}, "notes_on_the_results": {"notes": ["By Löwdin's projections, Sb's p orbital along the axis of Vzz holds 1.07 electrons, and the two across it 0.51 each on average. These counts move charge from anions to cations, so they compare only between sites with like neighbours, and to about 0.03 electron. In our tests such counts followed large changes of a gradient, but not always those of about 10%.", "Where the asymmetry is near 1, Vzz's sign and axis say little.", "The remaining notes are on the crystal's structure and ground state.", "The crystal's relaxation began in space group Pm with 28 atoms in the primitive cell, and didn't keep that symmetry."]}, "run_times": {"this_property": ["r²SCAN+U single point with electric field gradients (56 atoms, 160 k-points, spin-polarised): 37 min on 16 vCPUs (AMD EPYC).", "r²SCAN+U single point (56 atoms, 160 k-points, spin-polarised): 8.6 min on 32 vCPUs (Intel Xeon).", "Together these used 15 vCPU-hours."]}}